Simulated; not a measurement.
{"formula": "TaMn2Ga5", "space_group": "I4/mmm", "property": "Bader charges", "method": {"name": "r²SCAN, with Bader's analysis of the density", "program": "our DFT code", "known_error": "In our tests on over 100 crystals, our DFT code's and VASP's mean charges of an element differed by 0.01 e in the median, and by about 0.3 e at most, in perchlorates, where our DFT code's match a calculation with all the electrons."}, "notes": ["Sites are numbered by element in the order of the structure's list, and are given only where an element's atoms differ by 0.05 e or more.", "A Bader charge is not an oxidation state: in a salt it's usually smaller, and in an alloy it also counts how the atoms share the space.", "Our own script averages the atoms' charges, and gives any maximum of the density on a bond between two like atoms of a non-metal or metalloid to those atoms.", "Electrons between the atoms, as in an electride, count as an atom's unless the density has a maximum there.", "The values leave out spin–orbit coupling.", "The remaining notes are on the crystal's structure and ground state.", "r²SCAN can give a metal moments that are too large, or that the real one lacks, and can choose the wrong order."], "structure": {"cell": {"a": 3.851, "c": 15.859}, "sites": [["Ta", "2a", 0, 0, 0], ["Mn", "4e", 0, 0, 0.2461], ["Ga", "2b", 0, 0, 0.5], ["Ga", "8g", 0, 0.5, 0.1353]], "relaxed_in": "r²SCAN", "starting_structure": "a calculated one from the Alexandria database"}, "values": {"mean_charges_e": {"Ta": 0.72, "Mn": 0.29, "Ga": -0.26}, "charges_of_unlike_sites_e": {"Ga1": -0.32, "Ga2": -0.24}, "mean_basin_volumes_Å3": {"Ta": 16.5, "Mn": 12.2, "Ga": 15.3}}, "ground_state": {"method": "r²SCAN", "program": "our DFT code", "energy_above_hull_meV_per_atom": 62, "magnetic_order": "ferromagnetic"}, "run_times": {"this_property": ["Our DFT code, r²SCAN single point with Bader charges (8 atoms, 784 k-points, spin-polarised): 56 s on 4 vCPUs (AMD EPYC)."]}}